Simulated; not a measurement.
{"material": "amorphous SiO₂/largely crystalline HfO₂ with an oxide layer of 75% Sr and 25% Ca", "family": "dipole layers between amorphous silica and largely crystalline hafnia", "design": {"dopant": "Sr", "codopant": "Ca", "share": 25}, "added_cations_1e14_per_cm2": {"Ca": 1.81, "Sr": 5.44}, "method": "Learned potentials made this structure. NEP89 quenched the two films, and PET-MAD relaxed them, and then, with every mass set to 25 u, melted the middle of the stack at 5000 K, held it at 3200 K for 4.5 ps, cooled it to 1400 K in 9 ps and then to 100 K, and relaxed it. r²SCAN at 500 eV (PAW, Γ point, dipole correction) then relaxed it for up to 12 steps, towards 0.12 eV/Å. Atoms tagged 0 stayed where the potentials put them, and those tagged 2 moved as one body. The undoped stacks' and crystalline oxides' values were calculated beforehand in the DFT code, with the same PAW files. A threshold shift is the vacuum step of a blank, which is the same stack with a layer of HfO₂, less this stack's.", "check_against_measurements": "This method missed its check: for six elements, differences between mean shifts were 0.32 V off, where 0.25 was allowed and predicting no change gives 0.44. That supports a large change's direction, and not its size. The other quantities are unchecked. No measured shift was compared for Ca. Measured with Sr alone, in other stacks: the most negative of five caps of unknown dose (Kirsch et al., Applied Physics Letters, 2008), whose shifts were 0.25 to 0.6 V in size (Sivasubramani et al., VLSI Symposium 2007).", "limits": "There is no silicon channel, gate metal or fixed charge, and the layer was put at the interface by hand. The potentials have no explicit long-range electrostatics. PET-MAD's energies favour large dipoles more than r²SCAN's do, so it probably exaggerates differences between layers. The slab's free faces can set its gap. The melt's height is fixed by an assumed volume for each oxide, which the added thickness mostly repeats.", "note": "This is one small glass. Its step scatters from glass to glass by 0.6 to 1.2 V, depending on the layer, so only the mean of many is a prediction. A state's shares are as the DFT code divides it among the atoms, and another division would give other shares.", "zero_of_the_shifts": "The blank only adds HfO₂ to HfO₂, which should shift nothing, yet its vacuum step lies 0.26 ± 0.05 V from that of the stack with no layer, for an unknown cause. So the zero of these shifts is unsure by about that much, and those from the blank were mostly more negative than the measured ones.", "threshold_shift_of_all_cells_V": {"mean": -1.085, "standard_error": 0.088, "cells": 127, "mean_from_the_stack_with_no_layer": -0.816}, "r2SCAN": {"vacuum_step_hafnia_less_silica_eV": -0.851, "slab_gap_eV": 3.915, "highest_filled_state_shares": {"O": 0.96, "Si": 0.02, "Hf": 0.0, "Sr": 0.01, "Ca": 0.01}, "lowest_empty_state_shares": {"O": 0.57, "Si": 0.03, "Hf": 0.09, "Sr": 0.28, "Ca": 0.03}, "threshold_shift_V": -0.32, "largest_force_left_eV_per_angstrom": 0.071, "dopants": {"Ca": {"effective_coordination_number": 5.06, "oxygen_bond_angstrom": 2.358, "share_of_its_oxygens_on_Si": 0.5, "share_of_its_oxygens_on_Hf": 0.5}, "Sr": {"effective_coordination_number": 4.74, "oxygen_bond_angstrom": 2.473, "share_of_its_oxygens_on_Si": 0.45, "share_of_its_oxygens_on_Hf": 0.55}}, "Si_O_Si_bridges": 44, "oxygens_on_one_Si": 8, "O_O_bonds": 0}, "structure_from_the_learned_potentials": {"cell_angstrom": [10.5, 10.5, 29.0], "elements": "O O O O O Si Si O O O O O O O Si O O Si O O O Si Si Si Si O O Si O O O Si O Si O O O O O O O Si O O O Si O Si O O Si Si O O Si O Si O O Si Si O O O Si O Si O O Si O Si Hf Hf Hf Hf Hf O O O O Hf O O Hf O Hf Hf Hf O O O O Hf O Hf O O O O O O O O O O O O O O O Hf Hf O Hf O Hf O O O Hf O Hf O O O O Hf O Hf O Hf Hf Hf O O O O O O O O O Hf Sr Sr O Sr O Ca O O O Ca O O Sr Sr Sr O", "tags": "1110111100111110000111101000101100000110110110000100000100101100011000012121212121222121221112221112222122112112122122121111221111112122122122111111111111111111", "positions_angstrom": [[2.472, 8.629, 13.348], [2.25, 8.354, 10.756], [2.084, 4.702, 10.124], [6.349, 4.383, 5.772], [7.008, 8.945, 9.364], [1.389, 8.365, 12.198], [1.768, 3.783, 11.417], [2.783, 4.022, 12.734], [3.03, 7.819, 6.124], [0.044, 4.913, 8.502], [10.246, 0.288, 10.008], [9.048, 3.394, 14.232], [8.29, 9.985, 11.495], [7.717, 5.015, 11.17], [3.108, 1.31, 10.784], [4.617, 9.996, 6.292], [5.6, 1.878, 5.778], [1.66, 4.864, 8.558], [2.139, 3.711, 7.526], [0.669, 6.968, 12.373], [7.558, 7.5, 11.535], [7.78, 3.454, 10.737], [2.484, 9.173, 9.392], [7.954, 4.515, 6.036], [6.608, 6.228, 10.976], [3.749, 8.804, 8.473], [10.024, 2.492, 7.458], [2.183, 3.877, 5.905], [6.64, 2.998, 9.729], [4.959, 3.397, 7.851], [0.384, 9.667, 12.28], [8.514, 2.157, 13.378], [3.728, 3.622, 5.475], [8.817, 10.15, 6.172], [9.662, 0.844, 5.44], [1.021, 2.878, 5.31], [1.15, 9.013, 8.471], [0.466, 3.999, 12.389], [6.43, 6.469, 9.358], [2.187, 6.271, 7.963], [7.554, 2.591, 12.073], [1.446, 3.806, 13.814], [5.723, 0.973, 8.251], [9.503, 8.34, 9.834], [2.682, 0.235, 9.679], [6.803, 7.678, 8.323], [1.872, 5.429, 5.497], [10.202, 9.527, 8.954], [5.679, 7.827, 7.154], [3.656, 0.74, 12.149], [5.149, 3.364, 6.224], [10.038, 2.383, 5.83], [9.385, 9.998, 7.673], [8.171, 4.303, 7.651], [5.798, 0.552, 6.668], [4.265, 2.235, 10.118], [9.48, 3.697, 8.4], [8.848, 3.365, 5.29], [7.584, 1.076, 14.097], [4.233, 8.568, 6.959], [8.095, 8.662, 10.559], [9.158, 3.205, 9.908], [7.244, 10.468, 6.289], [8.555, 5.945, 5.519], [9.135, 7.288, 6.239], [1.474, 2.41, 14.575], [5.379, 2.373, 8.994], [8.223, 7.359, 7.598], [0.26, 7.228, 6.416], [1.817, 6.752, 6.452], [8.934, 8.699, 5.437], [9.832, 0.158, 11.581], [0.901, 1.306, 23.274], [4.976, 4.72, 19.544], [3.496, 3.056, 22.189], [10.282, 8.218, 19.591], [8.744, 6.556, 22.166], [3.963, 1.374, 18.005], [2.379, 4.805, 21.894], [4.05, 6.51, 20.049], [7.624, 4.807, 21.881], [2.507, 3.016, 18.433], [4.866, 3.06, 23.662], [7.308, 10.05, 23.699], [6.16, 1.304, 23.285], [8.963, 10.138, 19.964], [3.496, 6.558, 22.186], [7.685, 3.117, 18.326], [8.742, 10.056, 22.165], [2.053, 3.054, 23.71], [9.12, 4.719, 17.964], [1.365, 1.433, 17.88], [4.814, 10.113, 14.492], [6.161, 4.806, 23.282], [10.111, 3.056, 23.641], [0.905, 4.804, 23.276], [1.063, 3.024, 19.896], [6.214, 3.063, 19.789], [1.154, 4.314, 17.744], [4.906, 1.312, 21.704], [4.906, 8.306, 21.702], [7.31, 6.556, 23.697], [2.051, 6.556, 23.703], [3.651, 10.117, 19.997], [7.625, 8.305, 21.878], [10.153, 1.309, 21.684], [3.731, 3.047, 20.078], [9.033, 3.068, 20.058], [10.154, 8.31, 21.686], [6.542, 5.169, 18.395], [2.686, 9.836, 16.18], [6.162, 8.304, 23.281], [8.027, 6.498, 17.92], [7.309, 3.057, 23.699], [0.905, 8.307, 23.274], [3.677, 8.413, 17.963], [3.494, 10.059, 22.185], [4.865, 10.059, 23.657], [6.821, 1.152, 18.285], [2.05, 10.057, 23.706], [2.592, 10.284, 18.126], [9.014, 6.499, 20.021], [5.233, 1.282, 19.626], [3.885, 4.498, 17.844], [10.112, 6.557, 23.64], [4.865, 6.558, 23.662], [0.944, 9.84, 19.227], [4.848, 8.334, 19.603], [4.195, 6.936, 15.406], [4.469, 8.822, 15.933], [6.605, 7.77, 18.824], [10.453, 4.79, 19.489], [8.742, 3.057, 22.166], [10.333, 1.361, 19.442], [2.378, 1.308, 21.891], [10.153, 4.804, 21.688], [9.279, 1.817, 17.834], [2.38, 8.31, 21.893], [4.904, 4.811, 21.703], [0.917, 6.652, 19.114], [10.109, 10.062, 23.639], [7.624, 1.306, 21.888], [9.052, 8.355, 17.984], [7.456, 9.68, 18.47], [5.81, 5.144, 15.933], [3.395, 6.438, 13.106], [1.178, 5.057, 14.78], [2.26, 6.292, 17.006], [5.333, 6.086, 11.857], [10.286, 3.139, 16.203], [1.792, 2.249, 10.958], [6.136, 9.96, 19.955], [7.761, 6.438, 16.026], [2.5, 0.272, 14.052], [6.148, 9.462, 16.884], [7.0, 3.245, 16.51], [9.451, 5.768, 13.461], [5.974, 0.172, 12.508], [6.081, 1.199, 15.934], [9.746, 1.427, 12.531]]}, "structure_after_r2SCAN": {"cell_angstrom": [10.5, 10.5, 29.0], "elements": "O O O O O Si Si O O O O O O O Si O O Si O O O Si Si Si Si O O Si O O O Si O Si O O O O O O O Si O O O Si O Si O O Si Si O O Si O Si O O Si Si O O O Si O Si O O Si O Si Hf Hf Hf Hf Hf O O O O Hf O O Hf O Hf Hf Hf O O O O Hf O Hf O O O O O O O O O O O O O O O Hf Hf O Hf O Hf O O O Hf O Hf O O O O Hf O Hf O Hf Hf Hf O O O O O O O O O Hf Sr Sr O Sr O Ca O O O Ca O O Sr Sr Sr O", "tags": "1110111100111110000111101000101100000110110110000100000100101100011000012121212121222121221112221112222122112112122122121111221111112122122122111111111111111111", "positions_angstrom": [[2.549, 8.566, 13.29], [2.245, 8.225, 10.723], [2.096, 4.687, 10.116], [6.349, 4.383, 5.772], [7.019, 8.961, 9.339], [1.419, 8.292, 12.186], [1.824, 3.754, 11.408], [2.908, 3.95, 12.675], [3.03, 7.819, 6.124], [0.044, 4.913, 8.502], [10.272, 0.29, 9.991], [9.221, 3.298, 14.293], [8.337, 9.983, 11.482], [7.766, 5.045, 11.085], [3.13, 1.287, 10.823], [4.617, 9.996, 6.292], [5.6, 1.878, 5.778], [1.66, 4.864, 8.558], [2.139, 3.711, 7.526], [0.676, 6.923, 12.438], [7.505, 7.535, 11.51], [7.812, 3.471, 10.742], [2.48, 9.118, 9.407], [7.954, 4.515, 6.036], [6.626, 6.221, 10.956], [3.749, 8.804, 8.473], [10.024, 2.492, 7.458], [2.183, 3.877, 5.905], [6.64, 2.948, 9.793], [4.959, 3.397, 7.851], [0.438, 9.615, 12.234], [8.63, 2.132, 13.381], [3.728, 3.622, 5.475], [8.817, 10.15, 6.172], [9.662, 0.844, 5.44], [1.021, 2.878, 5.31], [1.15, 9.013, 8.471], [0.578, 3.971, 12.449], [6.405, 6.48, 9.346], [2.187, 6.271, 7.963], [7.665, 2.68, 12.129], [1.626, 3.727, 13.804], [5.723, 0.973, 8.251], [9.503, 8.334, 9.826], [2.693, 0.151, 9.792], [6.803, 7.678, 8.323], [1.872, 5.429, 5.497], [10.202, 9.527, 8.954], [5.679, 7.827, 7.154], [3.725, 0.776, 12.195], [5.149, 3.364, 6.224], [10.038, 2.383, 5.83], [9.385, 9.998, 7.673], [8.171, 4.303, 7.651], [5.798, 0.552, 6.668], [4.244, 2.211, 10.089], [9.48, 3.697, 8.4], [8.848, 3.365, 5.29], [7.672, 1.036, 14.038], [4.233, 8.568, 6.959], [8.096, 8.67, 10.543], [9.169, 3.18, 9.896], [7.244, 10.468, 6.289], [8.555, 5.945, 5.519], [9.135, 7.288, 6.239], [1.681, 2.319, 14.549], [5.386, 2.372, 9.001], [8.223, 7.359, 7.598], [0.26, 7.228, 6.416], [1.817, 6.752, 6.452], [8.934, 8.699, 5.437], [9.893, 0.129, 11.566], [1.227, 0.975, 23.209], [5.284, 4.393, 19.487], [3.821, 2.725, 22.124], [10.588, 7.901, 19.53], [9.07, 6.225, 22.101], [4.29, 1.051, 17.938], [2.705, 4.474, 21.829], [4.372, 6.186, 19.966], [7.95, 4.476, 21.816], [2.809, 2.697, 18.38], [5.192, 2.729, 23.598], [7.634, 9.719, 23.634], [6.486, 0.974, 23.22], [9.283, 9.81, 19.893], [3.822, 6.227, 22.122], [7.985, 2.809, 18.291], [9.068, 9.725, 22.1], [2.379, 2.723, 23.646], [9.435, 4.4, 17.902], [1.68, 1.106, 17.862], [5.006, 9.924, 14.445], [6.487, 4.475, 23.218], [10.436, 2.725, 23.576], [1.231, 4.472, 23.211], [1.381, 2.714, 19.848], [6.522, 2.746, 19.742], [1.469, 4.011, 17.702], [5.232, 0.981, 21.639], [5.232, 7.975, 21.638], [7.635, 6.225, 23.632], [2.377, 6.225, 23.638], [3.981, 9.788, 19.94], [7.951, 7.974, 21.814], [10.479, 0.978, 21.62], [4.044, 2.719, 20.011], [9.351, 2.747, 19.996], [10.479, 7.979, 21.621], [6.859, 4.88, 18.372], [2.952, 9.542, 16.152], [6.488, 7.972, 23.216], [8.347, 6.184, 17.865], [7.635, 2.726, 23.634], [1.231, 7.976, 23.209], [4.04, 8.124, 17.885], [3.82, 9.728, 22.121], [5.191, 9.728, 23.593], [7.148, 0.845, 18.242], [2.376, 9.726, 23.642], [2.906, 9.962, 18.093], [9.324, 6.175, 19.942], [5.555, 0.96, 19.572], [4.213, 4.158, 17.768], [10.438, 6.226, 23.576], [5.191, 6.227, 23.598], [1.264, 9.5, 19.176], [5.181, 8.011, 19.544], [4.479, 6.708, 15.328], [4.764, 8.579, 15.869], [6.92, 7.472, 18.715], [10.77, 4.473, 19.436], [9.068, 2.726, 22.101], [10.641, 1.038, 19.383], [2.703, 0.977, 21.826], [10.479, 4.473, 21.623], [9.597, 1.51, 17.778], [2.706, 7.979, 21.828], [5.229, 4.48, 21.638], [1.234, 6.338, 19.074], [10.435, 9.731, 23.575], [7.95, 0.974, 21.823], [9.376, 8.033, 17.907], [7.775, 9.373, 18.376], [6.088, 4.868, 15.888], [3.466, 6.366, 13.115], [1.438, 4.973, 14.799], [2.605, 5.998, 17.001], [5.37, 5.994, 11.842], [10.516, 2.918, 16.189], [1.81, 2.223, 10.946], [6.464, 9.634, 19.872], [8.113, 6.113, 15.952], [2.695, 0.123, 14.108], [6.488, 9.183, 16.766], [7.261, 2.969, 16.502], [9.599, 5.715, 13.727], [6.047, 0.175, 12.472], [6.276, 0.964, 15.946], [9.834, 1.402, 12.51]]}, "run_times": ["melt and quench of 2 cells with the learned potential PET-MAD, 64 runs (160 atoms): 2,532 to 5,174 s each on 4 vCPUs (AMD EPYC, Intel Xeon).", "r²SCAN relaxation, 127 runs (160 atoms): 103 to 1,049 s each on 16 vCPUs (AMD EPYC, Intel Xeon).", "HSE06 single point, 4 runs (160 atoms): 415 to 643 s each on 16 vCPUs (AMD EPYC)."]}